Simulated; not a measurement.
{"formula": "Y2MnCrO6", "space_group": "P2_1/c", "property": "Raman spectrum", "method": {"name": "harmonic modes at Γ, from force constants by displacements in r²SCAN+U, and Raman tensors by perturbation theory in PBEsol, with Placzek's formula for a powder's areas at 532 nm and 300 K, off resonance", "program": "The DFT code, with our own scripts for the modes, their symmetries and their areas", "known_error": "In our tests on 11 magnets with a gap, ten of them with a U, half of 62 measured Raman lines were met within 1.2%, and nine in ten within 3.8%."}, "notes": ["Strongest means of largest area. Widths aren't calculated, and a narrow line may stand taller.", "At third order the DFT code takes a magnet only in a GGA without a U, whose gap is usually far too narrow, and the response may then be several times too large. So the lines' areas, the permittivity and any longitudinal frequency are unsettled, and nothing that rests on them counts as a value.", "Only a few kinds of bond are examined in naming a mode's motion, so it may also stretch others.", "The magnetic order has less symmetry than the atoms, and the modes are averaged over its domains, so any splitting that it causes is left out.", "Scattering by magnons is left out.", "Wavevectors q are in the reciprocal axes of the conventional cell.", "The remaining notes are on the crystal's structure and ground state.", "In our tests on oxides, the gap in r²SCAN with a U missed measured ones by 0.5 eV on average, and was about as often too wide as too narrow.", "r²SCAN+U can choose the wrong magnetic order, or give one to a crystal that really has none."], "caution": "Some of these results are doubtful; see the notes after them.", "structure": {"cell": {"a": 5.291, "b": 5.679, "c": 9.047, "beta": 125.21}, "sites": [["Y", "4e", 0.2696, 0.0741, 0.7506], ["Mn", "2a", 0, 0, 0], ["Cr", "2d", 0.5, 0, 0.5], ["O", "4e", 0.1359, 0.0373, 0.2445], ["O", "4e", 0.2534, 0.6838, 0.0568], ["O", "4e", 0.3649, 0.1953, 0.0524]], "relaxed_in": "r²SCAN+U (U = 1.7 eV on Mn and 1 eV on Cr)", "starting_structure": "a calculated one from the Materials Project"}, "values": {"lines_allowed_by_symmetry": 24, "strongest_line_cm-1": null, "strongest_line_percent_of_area": null, "strongest_line_efficiency_1e-9_per_cm_per_sr": null, "total_efficiency_1e-9_per_cm_per_sr": null, "lines": [{"frequency_cm-1": 146, "symmetry": "Bg", "area_percent_of_strongest": null, "kinetic_energy_and_motion": "Y 95%"}, {"frequency_cm-1": 151, "symmetry": "Ag", "area_percent_of_strongest": null, "kinetic_energy_and_motion": "Y 95%"}, {"frequency_cm-1": 168, "symmetry": "Ag", "area_percent_of_strongest": null, "kinetic_energy_and_motion": "Y 88%"}, {"frequency_cm-1": 184, "symmetry": "Ag", "area_percent_of_strongest": null, "kinetic_energy_and_motion": "Y 87%"}, {"frequency_cm-1": 194, "symmetry": "Bg", "area_percent_of_strongest": null, "kinetic_energy_and_motion": "Y 68%, O 32%"}, {"frequency_cm-1": 215, "symmetry": "Bg", "area_percent_of_strongest": null, "kinetic_energy_and_motion": "Y 90%"}, {"frequency_cm-1": 262, "symmetry": "Bg", "area_percent_of_strongest": null, "kinetic_energy_and_motion": "O 81%, Y 19%"}, {"frequency_cm-1": 272, "symmetry": "Ag", "area_percent_of_strongest": null, "kinetic_energy_and_motion": "O 89%"}, {"frequency_cm-1": 297, "symmetry": "Bg", "area_percent_of_strongest": null, "kinetic_energy_and_motion": "O 92%"}, {"frequency_cm-1": 313, "symmetry": "Ag", "area_percent_of_strongest": null, "kinetic_energy_and_motion": "O 90%"}, {"frequency_cm-1": 342, "symmetry": "Ag", "area_percent_of_strongest": null, "kinetic_energy_and_motion": "O 99%"}, {"frequency_cm-1": 343, "symmetry": "Bg", "area_percent_of_strongest": null, "kinetic_energy_and_motion": "O 96%"}, {"frequency_cm-1": 354, "symmetry": "Ag", "area_percent_of_strongest": null, "kinetic_energy_and_motion": "O 97%"}, {"frequency_cm-1": 379, "symmetry": "Bg", "area_percent_of_strongest": null, "kinetic_energy_and_motion": "O 98%"}, {"frequency_cm-1": 417, "symmetry": "Ag", "area_percent_of_strongest": null, "kinetic_energy_and_motion": "O 96%"}, {"frequency_cm-1": 422, "symmetry": "Bg", "area_percent_of_strongest": null, "kinetic_energy_and_motion": "O 90%"}, {"frequency_cm-1": 474, "symmetry": "Ag", "area_percent_of_strongest": null, "kinetic_energy_and_motion": "O 100%"}, {"frequency_cm-1": 497, "symmetry": "Ag", "area_percent_of_strongest": null, "kinetic_energy_and_motion": "O 100%"}, {"frequency_cm-1": 499, "symmetry": "Bg", "area_percent_of_strongest": null, "kinetic_energy_and_motion": "O 99%"}, {"frequency_cm-1": 535, "symmetry": "Bg", "area_percent_of_strongest": null, "kinetic_energy_and_motion": "O 100%"}, {"frequency_cm-1": 550, "symmetry": "Ag", "area_percent_of_strongest": null, "kinetic_energy_and_motion": "O 100%; stretches Cr–O and Mn–O"}, {"frequency_cm-1": 626, "symmetry": "Bg", "area_percent_of_strongest": null, "kinetic_energy_and_motion": "O 100%; stretches Cr–O and Mn–O"}, {"frequency_cm-1": 668, "symmetry": "Ag", "area_percent_of_strongest": null, "kinetic_energy_and_motion": "O 100%; stretches Mn–O and Cr–O"}, {"frequency_cm-1": 672, "symmetry": "Bg", "area_percent_of_strongest": null, "kinetic_energy_and_motion": "O 98%; stretches Cr–O and Mn–O"}], "optical_modes_by_where_symmetry_allows_them": {"Raman": "12Ag + 12Bg", "infrared": "17Au + 16Bu"}, "mean_electronic_permittivity_in_PBEsol": null}, "ground_state": {"method": "r²SCAN+U", "program": "dft", "energy_above_hull_meV_per_atom": 26, "magnetic_order": "antiferromagnetic"}, "notes_on_the_results": {"notes": ["Those differ slightly, which adds to the error of any difference between the runs, and can by itself fail a check.", "By the unsettled areas, the line of largest area, at 550 cm⁻¹ and of symmetry Ag, has an efficiency of 187487 × 10⁻⁹ per cm and steradian, and 47% of the area of all the lines. Together, they have 398530 × 10⁻⁹ per cm and steradian.", "In the vibration at 550 cm⁻¹, with the largest move of an atom taken as 0.1 Å, the first-order changes of length include −0.07 to +0.08 Å for Mn–O (1.90 to 2.12 Å long, and changing most at 2.12) and −0.10 to +0.07 Å for Cr–O (1.96 to 2.03 Å long, and changing most at 1.96).", "For the three strongest lines by the unsettled areas, the sites with at least 15% of the kinetic energy are: O2 (58%) and O1 (33%) in the Ag line at 550 cm⁻¹; O3 (74%) in the Ag line at 313 cm⁻¹; O2 (56%) and O3 (40%) in the Ag line at 474 cm⁻¹. An element's sites are numbered in the structure's order.", "With a least direct gap of only 0.42 eV in PBEsol, the Raman strengths are rough, and in our test a gap of 1.2 eV gave ZnO the wrong strongest line. They grow fast as a gap narrows, so any error in the gap shows in them, and a laser of 2.33 eV that is near the real gap, or above it, gives other strengths, by resonance.", "Its harmonic spectrum, by frozen waves, has a mode of 36i cm⁻¹ at q = (0, 1/3, 0), so the crystal may distort at 0 K, and all of this is for the undistorted structure.", "The remaining notes are on the crystal's structure and ground state.", "Another structure of this formula, one from the Materials Project in space group P2_1/c too but with its atoms arranged differently, lies 17 meV per atom below the crystal."]}, "run_times": {"this_property": ["r²SCAN+U finite-difference Γ-point phonons with their ground state (40 atoms, 60 k-points, spin-polarised): 2.9 h on 16 vCPUs (AMD EPYC).", "PBEsol single point (40 atoms, 3×3×3 k-mesh, spin-polarised): 25 s on 16 vCPUs (AMD EPYC).", "PBEsol DFPT Raman tensors and χ⁽²⁾ with their ground state (40 atoms, 3×3×3 k-mesh, 6×6×6 k-mesh for the field's response in a reduced basis, spin-polarised): 2.6 h on 32 vCPUs (AMD EPYC).", "PBEsol single point, 2 runs (40 atoms, spin-polarised): 39 s (3×3×3 k-mesh) and 1.9 min (100 k-points) on 16 vCPUs (AMD EPYC).", "PBEsol single point with band energies, 3 runs (40 atoms, 100 k-points, spin-polarised): from 2.7 min (bands at 20 k-points) to 4.5 min (bands at 107 k-points) on 16 vCPUs (AMD EPYC), summing to 11 min.", "Together these used 134 vCPU-hours."]}}